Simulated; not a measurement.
{"formula": "Ba5SnS6", "space_group": "C2/m", "property": "spin–orbit splittings at the band edges", "method": {"name": "r²SCAN with spin–orbit coupling", "program": "dft", "known_error": "In our tests on 11 semiconductors with no atom heavier than tellurium, r²SCAN's split-off energies were typically 5% under the measured ones (in Carrier and Wei, arXiv:cond-mat/0403409), while its gaps are usually too narrow, and its spin splittings have had only one test against measurement (Sakano et al., arXiv:1205.3005)."}, "notes": ["The bands, and so the gap, were made self-consistent with spin–orbit coupling, with no atom moved.", "The crystal has an inversion, which with time reversal keeps every level twofold, so no band's spins are split.", "Coordinates of k are in the reciprocal axes of the conventional cell.", "The remaining notes are on the crystal's structure and ground state.", "The gap in r²SCAN+rVV10 is typically 20 to 30% too narrow, by our tests."], "values": {"r²SCAN_gap_without_the_coupling_eV": 2.11, "r²SCAN_gap_with_the_coupling_eV": 2.11, "valence_top_at": "zone-boundary point k = (0, 0, 0.5)", "conduction_bottom_at": "zone-boundary point k = (0.5, 0.5, −0.5)", "valence_spin_splitting_meV": 0, "valence_spin_splitting_coefficient_α_eV_Å": 0, "conduction_spin_splitting_meV": 0, "conduction_spin_splitting_coefficient_α_eV_Å": 0}, "structure": {"cell": {"a": 7.722, "b": 13.371, "c": 7.716, "beta": 109.48}, "sites": [["Ba", "2a", 0, 0, 0], ["Ba", "4g", 0, 0.3341, 0], ["Ba", "4h", 0, 0.1668, 0.5], ["Sn", "2d", 0, 0.5, 0.5], ["S", "4i", 0.2583, 0, 0.744], ["S", "8j", 0.2431, 0.3384, 0.7445]], "relaxed_in": "r²SCAN+rVV10", "starting_structure": "a calculated one from the Alexandria database"}, "ground_state": {"method": "r²SCAN+rVV10", "program": "dft", "energy_above_hull_meV_per_atom": 55, "magnetic_order": "none"}, "notes_on_the_results": {"notes": ["Without the coupling, neither edge is a threefold level that lies clear of the other bands, so no split-off energy is given."]}, "run_times": {"this_property": ["r²SCAN single point, 2 runs (12 atoms): 4 s (3×3×3 k-mesh) and 11 s (5×5×5 k-mesh) on 4 vCPUs (AMD EPYC).", "r²SCAN single point with band energies, 2 runs (12 atoms, 3×3×3 k-mesh): 9 s (bands at 81 k-points) and 14 s (bands at 80 k-points) on 16 vCPUs.", "r²SCAN single point with band energies (12 atoms, 3×3×3 k-mesh, bands at 15 k-points): 6 s on 4 vCPUs (AMD EPYC).", "r²SCAN+SOC single point with band energies (12 atoms, 3×3×3 k-mesh, with a search for the band edges): 11 min on 16 vCPUs (Intel Xeon).", "Together these used 2.9 vCPU-hours."]}}